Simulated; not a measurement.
{"formula": "AgC2N3", "space_group": "Pnma", "property": "electric field gradients and quadrupole couplings", "method": {"name": "r²SCAN+rVV10", "program": "dft", "known_error": "In our tests on 74 crystals, 83 quadrupole couplings of various elements lay typically 10% from the measured ones, and within 25% four times in five, though small ones can be far off."}, "notes": ["The gradients are for atoms at rest. Vzz is the tensor's principal value of largest size. A coupling is the size of eQVzz/h, for the isotope's tabulated quadrupole moment Q (Stone, IAEA, INDC(NDS)-0833, 2021). A site's number counts its element's sites in the structure's order.", "The remaining notes are on the crystal's structure and ground state.", "The gap in r²SCAN+rVV10 is typically 20 to 30% too narrow, by our tests."], "caution": "Some of these results are doubtful; see the notes after them.", "structure": {"cell": {"a": 16.015, "b": 3.4, "c": 6.05}, "sites": [["Ag", "4c", 0.0815, 0.25, 0.1029], ["C", "4c", 0.2754, 0.25, 0.9806], ["C", "4c", 0.4109, 0.25, 0.1092], ["N", "4c", 0.2025, 0.25, 0.9719], ["N", "4c", 0.3553, 0.25, 0.9563], ["N", "4c", 0.4675, 0.25, 0.2307]], "relaxed_in": "r²SCAN+rVV10", "starting_structure": "a calculated one from the Materials Project"}, "values": {"sites": {"Ag": {"Vzz_1e21_V_per_m2": -20.8, "asymmetry": 0.22}, "C1": {"Vzz_1e21_V_per_m2": -2.53, "asymmetry": 0.26}, "C2": {"Vzz_1e21_V_per_m2": -2.61, "asymmetry": 0.21}, "N1": {"Vzz_1e21_V_per_m2": 2.24, "asymmetry": 0.84, "Vzz_axis": "along c", "isotope": "14N", "quadrupole_coupling_size_MHz": 1.11, "highest_NQR_line_MHz": 1.06}, "N2": {"Vzz_1e21_V_per_m2": 7.87, "asymmetry": 0.46, "Vzz_axis": "at 27° to its shortest bond (to C)", "isotope": "14N", "quadrupole_coupling_size_MHz": 3.89, "highest_NQR_line_MHz": 3.36}, "N3": {"Vzz_1e21_V_per_m2": 2.0, "asymmetry": 0.55, "Vzz_axis": "at 82° to its shortest bond (to C)", "isotope": "14N", "quadrupole_coupling_size_MHz": 0.99, "highest_NQR_line_MHz": 0.878}}}, "ground_state": {"method": "r²SCAN+rVV10", "program": "dft", "energy_above_hull_meV_per_atom": 423, "magnetic_order": "none"}, "notes_on_the_results": {"notes": ["By Löwdin's projections, N1's p orbital along the axis of Vzz holds 1.24 electrons, and the two across it 1.36 each on average; N2's p orbital along the axis of Vzz holds 1.13 electrons, and the two across it 1.49 each on average; N3's p orbital along the axis of Vzz holds 1.26 electrons, and the two across it 1.37 each on average. These counts move charge from anions to cations, so they compare only between sites with like neighbours, and to about 0.03 electron. They can explain a change of tens of percent in a gradient, but no smaller one.", "Where the asymmetry is near 1, Vzz's sign and axis say little.", "The remaining notes are on the crystal's structure and ground state.", "Another structure of this formula, one from the Materials Project in space group P3_121, lies 11 meV per atom below the crystal."]}, "run_times": {"this_property": ["r²SCAN+rVV10 single point with electric field gradients (24 atoms, 120 k-points): 6 s on 16 vCPUs (AMD EPYC).", "r²SCAN+rVV10 single point (24 atoms, 120 k-points): 22 s on 16 vCPUs (AMD EPYC).", "Together these used 7.5 vCPU-minutes."]}}